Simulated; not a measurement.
{"formula": "Zr6CoIn2", "space_group": "P-62m", "property": "Bader charges", "method": {"name": "r²SCAN, with Bader's analysis of the density", "program": "our DFT code", "known_error": "In our tests on over 100 crystals, our DFT code's and VASP's mean charges of an element differed by 0.01 e in the median, and by about 0.3 e at most, in perchlorates, where our DFT code's match a calculation with all the electrons."}, "notes": ["Sites are numbered by element in the order of the structure's list, and are given only where an element's atoms differ by 0.05 e or more.", "A Bader charge is not an oxidation state: in a salt it's usually smaller, and in an alloy it also counts how the atoms share the space.", "Our own script averages the atoms' charges, and gives any maximum of the density on a bond between two like atoms of a non-metal or metalloid to those atoms.", "Electrons between the atoms, as in an electride, count as an atom's unless the density has a maximum there.", "The remaining notes are on the crystal's structure and ground state.", "r²SCAN puts the magnetic metals Cr, Fe and Co too low in energy beside many of their compounds, so one that has been made can seem unstable, most of all where that element is among its competing phases."], "caution": "The crystal's structure or ground state is in some doubt; see the notes after the results.", "structure": {"cell": {"a": 8.125, "c": 3.394}, "sites": [["Zr", "3f", 0.3897, 0, 0], ["Zr", "3g", 0.7608, 0, 0.5], ["Co", "1a", 0, 0, 0], ["In", "2d", "1/3", "2/3", 0.5]], "relaxed_in": "r²SCAN", "starting_structure": "a calculated one from the Materials Cloud three-dimensional crystals database, as copied in the data set Massive Atomic Diversity"}, "values": {"mean_charges_e": {"Zr": 0.9, "Co": -2.23, "In": -1.59}, "charges_of_unlike_sites_e": {"Zr1": 0.86, "Zr2": 0.95}, "mean_basin_volumes_Å3": {"Zr": 18.9, "Co": 21.9, "In": 29.4}}, "ground_state": {"method": "r²SCAN", "program": "our DFT code", "energy_above_hull_meV_per_atom": 23, "magnetic_order": "ferromagnetic"}, "notes_on_the_results": {"notes": ["The remaining notes are on the crystal's structure and ground state.", "DFT often gives a metal weak moments that the real one lacks, so this one's may not be real."]}, "run_times": {"this_property": ["Our DFT code, r²SCAN single point with Bader charges (9 atoms, 576 k-points, spin-polarised): 1.9 min on 4 vCPUs (AMD EPYC)."]}}